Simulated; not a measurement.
{"formula": "Y3Pt4Ge6", "space_group": "P2_1/m", "property": "vacancy", "of": {"defect": "Pt vacancy", "site": ["Pt", "2e", 0.6459, 0.25, 0.5987], "charge": 0}, "method": {"name": "r²SCAN supercell, relaxed in a fixed cell", "program": "dft", "known_error": "In 25 pure metals the vacancy's energy was 0.3 eV from the measured one on average and up to 1.1 eV off; no alloy or metallic compound was checked, and of magnetic compounds only two oxides, whose O vacancies were 0.3 and 0.9 eV too high."}, "notes": ["It is in a supercell of 78 atoms that repeats every 9.7 Å.", "In the compound the chemical potential of Pt is at most its element's, and wherever it is lower, the vacancy costs less by as much.", "An element's sites are numbered in the order in which the structure lists them.", "The values leave out spin–orbit coupling."], "values": {"formation_energy_with_its_atom_put_in_its_element_eV": 2.02, "the_same_with_no_atom_moved_eV": 2.56, "element_as": "fcc Pt (space group Fm-3m)", "change_of_net_moment_muB": 0.0}, "structure": {"cell": {"a": 8.725, "b": 4.323, "c": 13.298, "beta": 99.53}, "sites": [["Y", "2e", 0.066, 0.25, 0.3136], ["Y", "2e", 0.5895, 0.25, 0.3114], ["Y", "2e", 0.7657, 0.25, 0.0621], ["Pt", "2e", 0.1508, 0.25, 0.5901], ["Pt", "2e", 0.4684, 0.25, 0.8753], ["Pt", "2e", 0.6459, 0.25, 0.5987], ["Pt", "2e", 0.9681, 0.25, 0.8747], ["Ge", "2e", 0.1188, 0.25, 0.0655], ["Ge", "2e", 0.1939, 0.25, 0.7772], ["Ge", "2e", 0.3767, 0.25, 0.4988], ["Ge", "2e", 0.4139, 0.25, 0.0658], ["Ge", "2e", 0.6948, 0.25, 0.782], ["Ge", "2e", 0.8736, 0.25, 0.5059]], "relaxed_in": "r²SCAN", "starting_structure": "a calculated one from the Materials Project"}, "ground_state": {"method": "r²SCAN", "program": "dft", "energy_above_hull_meV_per_atom": 0, "magnetic_order": "none"}, "notes_on_the_results": {"notes": ["Of the sites that DFT relaxed, the cheapest is Pt3.", "Relaxing moves the nearest atoms: 5 Ge by 0.12 to 0.36 Å inwards.", "The vacancy is set against the supercell relaxed without it, which lies 0.10 eV under the undistorted crystal. A learned potential (PET-OMat) gave DFT its first guesses, and found no other low minimum by pushing the atoms around this vacancy. From the undistorted crystal, DFT reached the same energy. Also relaxed: Pt1, 0.09 eV higher (its largest move is Ge's 0.34 Å); Pt4, 0.35 eV higher (its largest move is Ge's 0.57 Å and its shortest new contact is Ge–Ge at 2.68 Å); Pt2, 0.39 eV higher (its largest move is Ge's 0.54 Å and its shortest new contact is Ge–Ge at 2.69 Å). Part of that comparison is only on the relaxation's coarser k-points."]}, "run_times": {"this_property": ["The learned potential PET-OMat, relaxations of a supercell with a vacancy (77 atoms, 4 defect positions): 1.9 min on 16 vCPUs (AMD EPYC).", "r²SCAN relaxation in a fixed cell, 9 runs (12 k-points): from 2.6 min (78 atoms, 5 steps) to 5.1 min (77 atoms, 9 steps) on 16 vCPUs (Intel Xeon), summing to 31 min.", "r²SCAN single point, 24 runs: from 60 s (77 atoms, 12 k-points) to 13 min (78 atoms, 120 k-points) on 16 vCPUs (Intel Xeon), summing to 98 min.", "r²SCAN single point (26 atoms, 36 k-points): 30 s on 4 vCPUs (Intel Xeon).", "Together these used 35 vCPU-hours.", "Its runs, timed or not, include those on the perfect crystal, but not any shared ones behind its element's energy."]}}